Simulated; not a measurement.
{"formula": "NiSO4", "space_group": "Cmcm", "property": "phonon spectrum", "method": {"name": "harmonic phonons by finite displacements in r²SCAN+U", "program": "The DFT code for the forces and phonopy 4.13 for the interpolation, with our own scripts for the force constants and sums", "known_error": "In our tests of r²SCAN on magnetic insulators, mostly with a U, the highest optical frequency at Γ, without any longitudinal shift, was typically 1% from the measured one and at worst 35% (17 crystals), and the entropy, which lacks the spins' part, up to 22% too low (4)."}, "notes": ["The force constants are from frozen waves at 12 distinct wavevectors, on a superlattice that is at least 16 Å across.", "The LO–TO splitting is from Born charges and ε∞ found by perturbation theory with PBEsol+U, on the crystal as relaxed in PBEsol+U, with a U of 6.2 eV on Ni, so the longitudinal modes and the highest frequency are less sure than the rest.", "The optical frequencies at Γ are without the shift of the longitudinal modes.", "The sums over the modes are given whether or not the crystal survives to each temperature, and leave out anharmonicity, thermal expansion and the spins' part.", "An instability between the calculated wavevectors could be missed, as could a weak one to a uniform strain.", "The Debye temperature is that of a Debye spectrum with the same mean frequency, and can lie far from the usual one, which rests on the sound waves.", "The dispersion's lines are in the reciprocal axes of the conventional cell, and run from Γ up to the wave that doubles the primitive cell. A point with * is interpolated, which is least sure for the lowest branches, and can make a real mode imaginary. At ζ = 0 the longitudinal modes have their shift for that direction.", "Wavevectors q are in the reciprocal axes of the conventional cell. After ≡ comes the shortest equivalent one.", "The remaining notes are on the crystal's structure and ground state.", "In our tests on oxides of divalent Mn or Ni, the gap in r²SCAN with a U was mostly too narrow, by up to 1.8 eV.", "r²SCAN+U can choose the wrong magnetic order, or give one to a crystal that really has none."], "structure": {"cell": {"a": 5.17, "b": 7.864, "c": 6.323}, "sites": [["Ni", "4a", 0, 0, 0], ["S", "4c", 0, 0.3516, 0.25], ["O", "8f", 0, 0.2516, 0.0564], ["O", "8g", 0.2352, 0.4649, 0.25]], "relaxed_in": "r²SCAN+U (U = 2.4 eV on Ni)", "starting_structure": "a measured one from the Crystallography Open Database"}, "values": {"has_imaginary_modes": false, "highest_frequency_cm-1": 1272, "optical_frequencies_at_gamma_cm-1": [162, 165, 167, 169, 183, 215, 216, 228, 248, 248, 254, 302, 317, 350, 358, 451, 480, 487, 494, 582, 590, 600, 603, 671, 686, 963, 967, 975, 975, 1127, 1130, 1193, 1264], "highest_longitudinal_frequency_at_gamma_cm-1": 1272, "frequencies_at_zone_boundary_cm-1": {"q = (0, 0, 1/2)": [99, 99, 106, 106, 128, 128, 176, 176, 224, 224, 236, 236, 274, 274, 296, 296, 374, 374, 466, 466, 488, 488, 586, 586, 601, 601, 693, 693, 969, 969, 970, 970, 1127, 1127, 1272, 1272], "q = (1, 0, 0) ≡ (0, 1, 0)": [107, 107, 158, 159, 172, 180, 192, 193, 193, 203, 240, 242, 250, 272, 288, 292, 307, 343, 462, 466, 484, 518, 569, 596, 604, 612, 682, 687, 972, 981, 984, 987, 1167, 1213, 1217, 1239], "q = (1/2, 1/2, 0)": [110, 128, 140, 143, 163, 191, 196, 203, 216, 233, 236, 261, 269, 275, 288, 310, 313, 342, 459, 460, 490, 510, 589, 590, 593, 610, 663, 693, 958, 961, 1000, 1058, 1132, 1196, 1220, 1231], "q = (1, 0, 1/2) ≡ (0, 1, 1/2)": [112, 112, 159, 159, 174, 174, 193, 193, 209, 209, 224, 224, 261, 261, 291, 291, 323, 323, 474, 474, 492, 492, 584, 584, 605, 605, 685, 685, 979, 979, 981, 981, 1182, 1182, 1233, 1233], "q = (1/2, 1/2, 1/2)": [123, 123, 145, 145, 174, 174, 202, 202, 234, 234, 242, 242, 276, 276, 282, 282, 332, 332, 460, 460, 502, 502, 588, 588, 599, 599, 682, 682, 958, 958, 1030, 1030, 1141, 1141, 1242, 1242]}, "dispersion_cm-1": {"(ζ, 0, 0)": {"ζ = 0": [0, 0, 0, 162, 165, 167, 177, 183, 215, 216, 228, 248, 254, 302, 317, 318, 350, 358, 451, 480, 487, 494, 587, 590, 600, 603, 671, 686, 963, 967, 975, 1127, 1130, 1135, 1193, 1264], "ζ = 1/2": [120, 122, 136, 160, 167, 181, 197, 201, 221, 224, 242, 269, 276, 279, 284, 302, 306, 334, 449, 471, 490, 510, 588, 589, 596, 609, 671, 686, 956, 962, 1000, 1072, 1138, 1181, 1215, 1237], "ζ = 1": [107, 107, 158, 159, 172, 180, 192, 193, 193, 203, 240, 242, 250, 272, 288, 292, 307, 343, 462, 466, 484, 518, 569, 596, 604, 612, 682, 687, 972, 981, 984, 987, 1167, 1213, 1217, 1239]}, "(0, ζ, 0)": {"ζ = 0": [0, 0, 0, 162, 165, 167, 169, 183, 215, 216, 228, 248, 248, 264, 302, 350, 350, 358, 451, 487, 488, 494, 582, 590, 603, 615, 671, 686, 963, 975, 975, 983, 1127, 1193, 1233, 1264], "ζ = 1/2": [72, 75, 126, 161, 163, 166, 176, 187, 205, 211, 230, 244, 260, 271, 305, 316, 319, 353, 467, 472, 476, 510, 575, 594, 603, 615, 669, 693, 968, 981, 981, 982, 1144, 1202, 1230, 1252], "ζ = 1": [107, 107, 158, 159, 172, 180, 192, 193, 193, 203, 240, 242, 250, 272, 288, 292, 307, 343, 462, 466, 484, 518, 569, 596, 604, 612, 682, 687, 972, 981, 984, 987, 1167, 1213, 1217, 1239]}, "(0, 0, ζ)": {"ζ = 0": [0, 0, 0, 162, 166, 167, 169, 183, 216, 228, 240, 248, 248, 254, 302, 317, 350, 385, 451, 480, 487, 494, 582, 590, 600, 603, 686, 696, 963, 967, 975, 975, 1127, 1130, 1264, 1272], "ζ = 1/4*": [49, 58, 72, 143, 143, 158, 169, 195, 202, 228, 241, 248, 248, 275, 300, 302, 361, 382, 455, 476, 487, 492, 583, 589, 598, 604, 688, 695, 964, 968, 973, 974, 1126, 1129, 1268, 1272], "ζ = 1/2": [99, 99, 106, 106, 128, 128, 176, 176, 224, 224, 236, 236, 274, 274, 296, 296, 374, 374, 466, 466, 488, 488, 586, 586, 601, 601, 693, 693, 969, 969, 970, 970, 1127, 1127, 1272, 1272]}}, "density_of_states": {"bin_width_cm-1": 100, "percent_of_modes": [2, 19, 22, 7, 9, 10, 9, 0, 0, 8, 3, 5, 6]}, "mean_frequency_cm-1": 510, "mean_frequency_by_element_cm-1": {"Ni": 210, "S": 695, "O": 538}, "debye_temperature_of_the_mean_frequency_K": 977, "widest_gap_cm-1": 259, "branch_groups": [{"branches": 18, "range_cm-1": [0, 385], "kinetic_energy_percent": {"O": 56, "Ni": 32, "S": 11}}, {"branches": 4, "range_cm-1": [448, 518], "kinetic_energy_percent": {"O": 96}}, {"branches": 4, "range_cm-1": [569, 615], "kinetic_energy_percent": {"O": 75, "S": 24}}, {"branches": 2, "range_cm-1": [663, 696], "kinetic_energy_percent": {"O": 80, "S": 19}}, {"branches": 8, "range_cm-1": [955, 1272], "kinetic_energy_percent": {"O": 67, "S": 33}}], "zero_point_energy_meV_per_atom": 94.8, "vibrational_free_energy_meV_per_atom": {"50 K": 95, "100 K": 94, "200 K": 87, "298 K": 74, "600 K": 5, "1000 K": -139}, "vibrational_entropy_J_per_K_mol_atoms": {"50 K": 0.6, "100 K": 3.2, "200 K": 9.6, "298 K": 15.3, "600 K": 28.4, "1000 K": 39.9}, "isochoric_heat_capacity_J_per_K_mol_atoms": {"50 K": 1.8, "100 K": 6.2, "200 K": 12.3, "298 K": 16.0, "600 K": 21.3, "1000 K": 23.4}, "isochoric_specific_heat_at_298_K_J_per_g_K": 0.62, "mean_on_site_force_constant_N_per_m": {"Ni": 183, "S": 1234, "O": 379}, "rms_displacement_along_one_axis_at_298_K_Å": {"Ni": 0.072, "S": 0.063, "O": 0.083}, "rms_displacement_along_one_axis_at_0_K_Å": {"Ni": 0.04, "S": 0.038, "O": 0.055}, "rms_displacement_by_axis_at_298_K_Å": {"Ni": {"a": 0.075, "b": 0.071, "c": 0.07}, "S": {"a": 0.057, "b": 0.062, "c": 0.069}, "O": {"a": 0.082, "b": 0.083, "c": 0.083}}}, "measured": ["The measured heat capacity is 16.28 J/(K·mol of atoms), at 298 K (assessed by Robie and Hemingway, U.S. Geological Survey Bulletin 2131, 1995).", "The measured standard entropy is 16.88 J/(K·mol of atoms), at 298.15 K (assessed by Robie and Hemingway, U.S. Geological Survey Bulletin 2131, 1995).", "A measured heat capacity is at constant pressure, and so tends to lie above one at constant volume. It also includes any share of the spins and of the conduction electrons.", "A measured entropy includes any share of the spins and of the conduction electrons, and what expansion adds, which a value at a fixed volume leaves out.", "Measured: heat capacity 97.68 J/(mol K) (298.15 K, evaluated compilation).", "Measured: heat capacity 97.7 J/(mol K) (298.15 K).", "Measured: standard entropy 92 J/(mol K), or 15.3 J/(K·mol of atoms) (298.15 K).", "Measured: standard entropy 92 J/(mol K) (298.15 K)."], "ground_state": {"method": "r²SCAN+U", "program": "dft", "energy_above_hull_meV_per_atom": 0, "magnetic_order": "antiferromagnetic"}, "notes_on_the_results": {"notes": ["The zone's boundary is listed only where a wave doubles the cell. The softest mode there has 42% of its kinetic energy on Ni, 40% on O and 18% on S, and moves the atoms mostly along b.", "The forces are those of its calculated antiferromagnetic order at 0 K."]}, "run_times": {"this_property": ["r²SCAN+U single point (24 atoms, 64 k-points, spin-polarised): 31 s on 4 vCPUs (AMD EPYC).", "r²SCAN+U single point, 114 runs (spin-polarised): from 13 s (24 atoms, 64 k-points) to 90 s (96 atoms, 16 k-points) on 16 vCPUs, summing to 82 min.", "PBEsol+U single point (24 atoms, 36 k-points, spin-polarised): 14 s on 4 vCPUs (AMD EPYC).", "PBEsol+U single point (24 atoms, 144 k-points, spin-polarised): 12 s on 16 vCPUs (AMD EPYC).", "PBEsol+U relaxation (24 atoms, 36 k-points, spin-polarised, 6 steps): 9 s on 16 vCPUs (AMD EPYC).", "PBEsol+U single point with band energies, 2 runs (24 atoms, 144 k-points, spin-polarised): 11 s (bands at 14 k-points) and 21 s (bands at 73 k-points) on 16 vCPUs (AMD EPYC).", "PBEsol+U DFPT permittivity and Born charges with their ground state (24 atoms, 36 k-points, 144-point k-mesh for the field's response in a reduced basis, spin-polarised): 71 s on one H100 GPU.", "phonopy, phonon spectrum and thermal properties from given force constants (12 atoms): 8 s on 4 vCPUs (Intel Xeon).", "phonopy, phonon density of states from given force constants (12 atoms): 3 s on 4 vCPUs (Intel Xeon).", "phonopy, phonon dispersion from given force constants (12 atoms): 2 s on 4 vCPUs (Intel Xeon).", "Together these used 22 vCPU-hours and 71 s of an H100."]}}